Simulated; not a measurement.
{"material": "amorphous SiO₂/largely crystalline HfO₂ with an oxide layer of 75% Pm and 25% Ce", "family": "dipole layers between amorphous silica and largely crystalline hafnia", "design": {"dopant": "Ce", "codopant": "Pm", "share": 75}, "added_cations_1e14_per_cm2": {"Ce": 1.81, "Pm": 5.44}, "method": "Learned potentials made this structure. NEP89 quenched the two films, and PET-MAD relaxed them, and then, with every mass set to 25 u, melted the middle of the stack at 5000 K, held it at 3200 K for 4.5 ps, cooled it to 1400 K in 9 ps and then to 100 K, and relaxed it. r²SCAN in our DFT code at 500 eV (PAW, Γ point, dipole correction) then relaxed it for up to 12 steps, towards 0.12 eV/Å. Atoms tagged 0 stayed where the potentials put them, and those tagged 2 moved as one body. The undoped stacks' and crystalline oxides' values were calculated beforehand in our DFT code, with the same PAW files. A threshold shift is the vacuum step of a blank, which is the same stack with a layer of HfO₂, less this stack's. The learned potential is poor for open 4f shells, so it melted La in place of Pm, and only the DFT relaxation tells the two apart. There Pm is trivalent, with its 4f electrons held in the core, so their levels are left out of the gap.", "check_against_measurements": "This method missed its check: for six elements, differences between mean shifts were 0.32 V off, where 0.25 was allowed and predicting no change gives 0.44. That supports a large change's direction, and not its size. The other quantities are unchecked. No measured shift was compared for Ce. No measured shift was compared for Pm.", "limits": "There is no silicon channel, gate metal or fixed charge, and the layer was put at the interface by hand. The potentials have no explicit long-range electrostatics. PET-MAD's energies favour large dipoles more than r²SCAN's do, so it probably exaggerates differences between layers. The slab's free faces can set its gap. The melt's height is fixed by an assumed volume for each oxide, which the added thickness mostly repeats.", "note": "This is one small glass. Its step scatters from glass to glass by 0.6 to 1.2 V, depending on the layer, so only the mean of many is a prediction. A state's shares are as our DFT code divides it among the atoms, and another division would give other shares.", "caution": "Some of these results are doubtful; see the notes after them.", "zero_of_the_shifts": "The blank only adds HfO₂ to HfO₂, which should shift nothing, yet its vacuum step lies 0.26 ± 0.05 V from that of the stack with no layer, for an unknown cause. So the zero of these shifts is unsure by about that much, and those from the blank were mostly more negative than the measured ones.", "threshold_shift_of_all_cells_V": {"mean": -0.546, "standard_error": 0.064, "cells": 127, "mean_from_the_stack_with_no_layer": -0.279}, "r2SCAN": {"vacuum_step_hafnia_less_silica_eV": -1.984, "slab_gap_eV": 1.458, "highest_filled_state_shares": {"O": 0.96, "Si": 0.03, "Hf": 0.0, "Pm": 0.01, "Ce": 0.0}, "lowest_empty_state_shares": {"O": 0.04, "Si": 0.0, "Hf": 0.0, "Pm": 0.0, "Ce": 0.96}, "threshold_shift_V": 0.434, "largest_force_left_eV_per_angstrom": 0.074, "dopants": {"Ce": {"effective_coordination_number": 5.03, "oxygen_bond_angstrom": 2.215, "share_of_its_oxygens_on_Si": 0.33, "share_of_its_oxygens_on_Hf": 0.58}, "Pm": {"effective_coordination_number": 5.17, "oxygen_bond_angstrom": 2.337, "share_of_its_oxygens_on_Si": 0.58, "share_of_its_oxygens_on_Hf": 0.33}}, "Si_O_Si_bridges": 41, "oxygens_on_one_Si": 14, "O_O_bonds": 0}, "structure_from_the_learned_potentials": {"cell_angstrom": [10.5, 10.5, 30.0], "elements": "O O Si O O O O O O O Si O O O Si Si O O Si Si O O Si Si O O Si O Si Si O Si Si Si Si Si O Si Si O Si O Si O O O O O Si O O O O O O Si O O O O O O O Si O O Si O O O O O Hf O O Hf O O O O O Hf Hf Hf O Hf O O O O Hf O O O Hf O O Hf Hf O O O O O O O Hf O O O Hf Hf Hf O O O O O O O O Hf O O O Hf Hf Hf O Hf O Hf O O Hf O O O O Hf Hf Hf O O Pm O O Pm O Ce O O Pm O Pm O Ce O O Pm O O Pm O O", "tags": "010111010010110100001001011111000111000000000101000011110111110111111000211212212211112222212211112211211212211121122121221121121222211211221221111111111111111111111", "positions_angstrom": [[8.918, 8.432, 8.627], [6.034, 3.68, 12.729], [9.775, 1.052, 7.393], [7.379, 1.967, 11.108], [10.09, 8.201, 10.801], [7.936, 9.984, 10.399], [4.837, 8.443, 8.225], [10.25, 6.64, 12.784], [6.283, 1.078, 8.841], [0.777, 1.049, 6.806], [5.023, 9.828, 12.676], [5.702, 6.305, 5.796], [1.051, 0.334, 11.18], [4.549, 6.561, 10.154], [7.134, 6.383, 6.669], [7.446, 2.935, 12.436], [3.78, 4.45, 5.541], [2.109, 9.531, 5.681], [1.842, 8.138, 6.522], [5.511, 2.351, 8.195], [5.492, 8.326, 12.713], [2.535, 3.349, 7.495], [4.111, 5.93, 6.192], [9.414, 4.124, 10.624], [6.579, 3.515, 7.972], [3.206, 1.735, 11.529], [0.431, 1.477, 10.185], [3.781, 5.411, 12.205], [4.796, 6.274, 15.597], [8.577, 8.478, 10.194], [4.159, 5.885, 7.816], [8.142, 3.76, 7.694], [2.794, 3.078, 9.064], [0.277, 6.818, 11.279], [3.148, 5.804, 10.785], [2.086, 7.482, 15.598], [8.94, 2.442, 7.094], [2.239, 0.499, 6.379], [9.228, 8.556, 7.036], [8.087, 7.658, 6.267], [5.133, 6.892, 8.659], [8.111, 5.044, 6.669], [3.501, 2.99, 6.231], [4.367, 2.756, 9.264], [4.866, 2.257, 6.721], [10.288, 2.771, 10.921], [2.849, 6.98, 5.873], [7.587, 7.374, 10.788], [3.508, 9.333, 8.554], [3.264, 0.193, 7.66], [6.653, 6.576, 8.211], [2.259, 8.384, 8.091], [9.551, 7.744, 15.126], [1.899, 6.836, 10.996], [7.955, 2.182, 13.761], [2.708, 0.228, 11.316], [0.204, 7.961, 6.579], [2.637, 4.471, 9.969], [5.592, 0.129, 11.362], [9.511, 5.09, 14.848], [3.334, 9.938, 12.631], [3.684, 7.432, 15.239], [8.663, 4.085, 9.205], [6.794, 0.634, 10.394], [3.295, 9.824, 10.069], [10.306, 5.456, 10.535], [10.227, 6.447, 14.384], [1.728, 1.974, 9.385], [8.915, 1.524, 16.925], [9.102, 10.183, 6.784], [2.8, 1.732, 5.448], [9.939, 0.973, 9.013], [10.422, 8.006, 24.125], [5.32, 7.904, 20.519], [8.686, 5.112, 20.952], [6.922, 2.758, 24.128], [1.705, 5.081, 20.769], [1.675, 4.051, 24.499], [3.422, 1.282, 22.738], [3.599, 4.95, 18.752], [10.421, 9.257, 22.542], [3.422, 2.756, 24.125], [5.218, 1.199, 19.009], [10.269, 9.066, 20.44], [8.684, 10.449, 20.803], [8.71, 6.389, 19.354], [8.672, 1.612, 24.552], [3.422, 6.533, 22.74], [6.923, 6.532, 22.739], [8.671, 9.301, 24.5], [8.673, 5.42, 23.027], [5.216, 10.417, 20.84], [10.423, 6.535, 22.736], [1.671, 1.61, 24.55], [1.674, 1.041, 19.067], [7.155, 7.743, 18.703], [3.54, 10.288, 18.848], [10.479, 3.635, 20.483], [3.422, 8.007, 24.127], [5.172, 1.61, 24.551], [1.653, 10.069, 20.725], [3.008, 2.195, 14.935], [10.422, 1.284, 22.739], [1.328, 6.367, 14.734], [3.111, 7.356, 19.532], [5.173, 6.86, 24.552], [5.166, 6.377, 19.177], [6.921, 9.256, 22.543], [10.421, 4.007, 22.545], [6.917, 10.471, 18.832], [6.967, 9.09, 20.333], [8.614, 1.272, 19.016], [6.924, 8.005, 24.126], [8.753, 6.118, 17.304], [1.792, 7.224, 17.153], [5.168, 4.051, 24.5], [8.669, 4.052, 24.502], [4.228, 4.774, 15.403], [6.922, 1.283, 22.74], [10.488, 2.283, 18.895], [8.675, 6.86, 24.552], [5.172, 0.17, 23.027], [1.647, 9.024, 15.298], [1.711, 2.474, 20.701], [3.422, 4.006, 22.542], [3.406, 3.727, 20.445], [6.903, 3.744, 20.427], [1.671, 0.171, 23.024], [5.085, 5.139, 20.902], [5.172, 5.421, 23.027], [5.172, 9.3, 24.5], [8.671, 0.172, 23.027], [6.922, 4.005, 22.544], [8.599, 7.908, 20.766], [3.586, 9.065, 20.423], [1.67, 9.301, 24.498], [8.65, 2.62, 20.587], [6.894, 5.225, 19.101], [3.422, 9.255, 22.542], [10.422, 2.756, 24.128], [1.672, 6.047, 18.743], [1.671, 5.421, 23.027], [1.671, 6.86, 24.552], [3.326, 2.337, 18.832], [6.254, 6.292, 12.24], [10.276, 10.199, 18.737], [5.355, 0.143, 14.071], [3.817, 3.258, 12.994], [7.856, 9.559, 16.103], [7.557, 7.488, 16.3], [4.962, 1.408, 16.927], [6.937, 2.483, 18.723], [10.253, 9.964, 16.368], [5.165, 2.603, 20.545], [6.982, 1.159, 15.567], [1.535, 4.432, 17.161], [3.244, 3.295, 16.747], [8.35, 4.217, 11.858], [6.17, 6.501, 14.757], [3.433, 0.006, 15.544], [5.252, 6.642, 17.128], [1.675, 0.946, 17.046], [9.799, 3.958, 16.768], [10.29, 4.941, 18.948], [0.181, 7.409, 19.412]]}, "structure_after_r2SCAN": {"cell_angstrom": [10.5, 10.5, 30.0], "elements": "O O Si O O O O O O O Si O O O Si Si O O Si Si O O Si Si O O Si O Si Si O Si Si Si Si Si O Si Si O Si O Si O O O O O Si O O O O O O Si O O O O O O O Si O O Si O O O O O Hf O O Hf O O O O O Hf Hf Hf O Hf O O O O Hf O O O Hf O O Hf Hf O O O O O O O Hf O O O Hf Hf Hf O O O O O O O O Hf O O O Hf Hf Hf O Hf O Hf O O Hf O O O O Hf Hf Hf O O Pm O O Pm O Ce O O Pm O Pm O Ce O O Pm O O Pm O O", "tags": "010111010010110100001001011111000111000000000101000011110111110111111000211212212211112222212211112211211212211121122121221121121222211211221221111111111111111111111", "positions_angstrom": [[8.918, 8.432, 8.627], [5.979, 3.654, 12.541], [9.775, 1.052, 7.393], [7.401, 1.885, 11.115], [10.088, 8.162, 10.82], [7.954, 9.93, 10.404], [4.837, 8.443, 8.225], [10.387, 6.624, 12.818], [6.283, 1.078, 8.841], [0.777, 1.049, 6.806], [5.066, 9.637, 12.52], [5.702, 6.305, 5.796], [1.062, 0.331, 11.197], [4.573, 6.514, 10.143], [7.134, 6.383, 6.669], [7.4, 2.89, 12.407], [3.78, 4.45, 5.541], [2.109, 9.531, 5.681], [1.842, 8.138, 6.522], [5.511, 2.351, 8.195], [5.371, 8.106, 12.479], [2.535, 3.349, 7.495], [4.111, 5.93, 6.192], [9.409, 4.098, 10.629], [6.579, 3.515, 7.972], [3.238, 1.718, 11.539], [0.437, 1.463, 10.185], [3.802, 5.395, 12.177], [5.079, 5.958, 15.396], [8.581, 8.419, 10.193], [4.159, 5.885, 7.816], [8.142, 3.76, 7.694], [2.794, 3.078, 9.064], [0.31, 6.791, 11.271], [3.157, 5.794, 10.769], [2.439, 7.161, 15.414], [8.94, 2.442, 7.094], [2.239, 0.499, 6.379], [9.228, 8.556, 7.036], [8.087, 7.658, 6.267], [5.133, 6.892, 8.659], [8.111, 5.044, 6.669], [3.501, 2.99, 6.231], [4.367, 2.756, 9.264], [4.866, 2.257, 6.721], [10.279, 2.746, 10.928], [2.849, 6.98, 5.873], [7.619, 7.285, 10.764], [3.508, 9.333, 8.554], [3.264, 0.193, 7.66], [6.653, 6.576, 8.211], [2.259, 8.384, 8.091], [10.042, 7.205, 15.321], [1.921, 6.836, 10.948], [7.816, 2.162, 13.782], [2.725, 0.226, 11.316], [0.204, 7.961, 6.579], [2.631, 4.464, 9.967], [5.59, 0.017, 11.257], [10.112, 4.596, 14.59], [3.378, 9.902, 12.621], [4.048, 7.21, 15.132], [8.663, 4.085, 9.205], [6.815, 0.58, 10.356], [3.282, 9.809, 10.072], [10.315, 5.42, 10.567], [10.663, 6.06, 14.298], [1.736, 1.968, 9.395], [9.131, 1.082, 16.611], [9.102, 10.183, 6.784], [2.8, 1.732, 5.448], [9.939, 0.973, 9.013], [10.63, 7.39, 23.814], [5.603, 7.392, 19.999], [8.922, 4.528, 20.638], [7.129, 2.142, 23.816], [1.889, 4.489, 20.46], [1.882, 3.435, 24.188], [3.63, 0.667, 22.427], [3.756, 4.37, 18.454], [10.628, 8.641, 22.23], [3.63, 2.141, 23.814], [5.407, 0.66, 18.705], [10.472, 8.496, 20.115], [8.913, 9.888, 20.469], [8.946, 5.824, 19.023], [8.88, 0.996, 24.241], [3.63, 5.918, 22.429], [7.131, 5.917, 22.428], [8.878, 8.685, 24.188], [8.88, 4.805, 22.716], [5.432, 9.844, 20.532], [10.63, 5.919, 22.425], [1.878, 0.994, 24.239], [1.869, 0.498, 18.743], [7.842, 7.468, 18.258], [3.732, 9.75, 18.54], [10.664, 3.08, 20.17], [3.63, 7.391, 23.816], [5.379, 0.995, 24.24], [1.858, 9.486, 20.419], [3.175, 1.95, 14.692], [10.629, 0.668, 22.428], [1.793, 6.07, 14.425], [3.29, 6.754, 19.35], [5.38, 6.245, 24.24], [5.221, 5.765, 18.91], [7.129, 8.64, 22.232], [10.629, 3.392, 22.234], [7.116, 9.989, 18.505], [7.252, 8.561, 19.984], [8.814, 0.769, 18.68], [7.131, 7.39, 23.815], [8.774, 5.329, 16.98], [2.151, 6.737, 16.931], [5.375, 3.436, 24.189], [8.876, 3.437, 24.19], [4.414, 4.496, 15.203], [7.13, 0.668, 22.428], [10.693, 1.753, 18.595], [8.882, 6.244, 24.241], [5.38, -0.446, 22.715], [1.914, 8.674, 15.159], [1.897, 1.88, 20.418], [3.629, 3.391, 22.23], [3.575, 3.12, 20.164], [7.101, 3.219, 20.109], [1.878, -0.445, 22.713], [5.229, 4.549, 20.616], [5.379, 4.805, 22.716], [5.379, 8.685, 24.189], [8.878, -0.444, 22.715], [7.129, 3.39, 22.232], [8.818, 7.318, 20.518], [3.805, 8.521, 20.101], [1.878, 8.685, 24.186], [8.831, 2.059, 20.271], [7.056, 4.84, 18.926], [3.63, 8.639, 22.231], [10.63, 2.141, 23.816], [1.838, 5.502, 18.432], [1.879, 4.805, 22.716], [1.878, 6.245, 24.24], [3.521, 1.795, 18.543], [6.223, 6.145, 12.068], [10.503, 9.66, 18.402], [5.545, -0.192, 13.937], [3.838, 3.287, 12.922], [8.18, 9.134, 15.642], [7.902, 7.048, 16.059], [5.156, 0.915, 16.624], [7.129, 2.011, 18.399], [10.474, 9.529, 16.1], [5.371, 2.042, 20.24], [7.152, 0.685, 15.359], [1.714, 3.959, 16.876], [3.478, 2.892, 16.52], [8.336, 4.17, 11.866], [6.411, 6.184, 14.492], [3.561, -0.242, 15.175], [5.588, 6.185, 16.938], [1.868, 0.532, 16.731], [10.006, 3.427, 16.462], [10.474, 4.39, 18.621], [0.38, 6.853, 19.074]]}, "notes_on_the_results": {"known_limit": "Where our DFT code holds a lanthanide's 4f shell in the core, it uses pslibrary's PAW files with an added f projector. That projector was set by agreement with VASP, so a repeat in VASP isn't wholly independent. "}, "run_times": ["melt and quench of 2 cells with the learned potential PET-MAD, 64 runs (165 atoms): 2,588 to 6,067 s each on 4 vCPUs (AMD EPYC, Intel Xeon).", "r²SCAN relaxation in our DFT code, 128 runs (165 atoms): 529 to 2,604 s each on 16 vCPUs (AMD EPYC, Intel Xeon).", "HSE06 single point in our DFT code, 4 runs (165 atoms): 817 to 1,322 s each on 16 vCPUs (AMD EPYC, Intel Xeon)."]}